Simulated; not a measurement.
{"formula": "SrCuO2", "space_group": "P4/mmm", "property": "effective masses", "method": {"name": "HSE06 without spin–orbit coupling or phonons, as the bare bands' conductivity masses, averaged over each edge's carriers at 300 K", "program": "dft", "known_error": "We have no test on magnets, and in our tests on 15 crystals without moments and with gaps over 1 eV, HSE06's electron masses were typically 10% from the measured ones, while holes' are less sure."}, "notes": ["The magnetic cell is 4 times as large as the crystal's primitive cell. That folds the bands, so the next band can be the same one, brought from another wavevector.", "Holes at 300 K, from the DFT code's levels in HSE06, without spin–orbit coupling, which isn't set up here for magnets. The sums are on a k-mesh of 3,872 points, which is filled where there are carriers. HSE06's levels were found at 64 distinct points, and give a gap of 2.06 eV.", "The remaining notes are on the crystal's structure and ground state.", "Without a U, r²SCAN can turn an insulating oxide or halide with moments into a metal.", "r²SCAN can give a metal moments that are too large, or that the real one lacks, and can choose the wrong order."], "caution": "Some of these results are doubtful; see the notes after them.", "structure": {"cell": {"a": 3.907, "c": 3.448}, "sites": [["Sr", "1a", 0, 0, 0], ["Cu", "1d", 0.5, 0.5, 0.5], ["O", "2e", 0, 0.5, 0.5]], "relaxed_in": "r²SCAN", "starting_structure": "a calculated one from the Open Quantum Materials Database"}, "values": {"electron_mass_mₑ": 0.79, "electron_mass_in_the_lightest_direction_mₑ": 0.52, "electron_mass_in_the_heaviest_direction_mₑ": "over 50", "electron_density_of_states_mass_mₑ": 2.1, "effective_density_of_conduction_states_at_300_K_per_cm3": 7.5e+19, "hole_mass_mₑ": 0.65, "hole_mass_in_the_lightest_direction_mₑ": 0.44, "hole_mass_in_the_heaviest_direction_mₑ": "over 50", "hole_density_of_states_mass_mₑ": 3.4, "effective_density_of_valence_states_at_300_K_per_cm3": 1.6e+20}, "ground_state": {"method": "r²SCAN", "program": "dft", "energy_above_hull_meV_per_atom": 9, "magnetic_order": "antiferromagnetic"}, "notes_on_the_results": {"notes": ["Electrons at 300 K, from the DFT code's levels in HSE06, without spin–orbit coupling, which isn't set up here for magnets. The sums are on a k-mesh of 3,200 points, which is filled where there are carriers. HSE06's levels were found at 61 distinct points, and give a gap of 2.06 eV.", "Over all their valleys, the conductivity mass is 0.52 mₑ in the ab plane and 440 along c, with a harmonic mean of 0.79. The density-of-states mass is 2.07 mₑ, and so the complexity factor is 4.3, which is that mass over the conductivity mass's harmonic mean in all three directions, both unrounded, to the power 3/2. Among the calculated states within 0.1 eV of the edge, the next band of its spin lies at least 0.21 eV higher at the same wavevector.", "A mass over 50 mₑ is only rough.", "In these bands the largest site moment is 0.64 μB, against r²SCAN's 0.46 μB. The masses are averaged over any magnetic domains, with the moments held in their order, which a real crystal may have lost at 300 K.", "Over all their valleys, the conductivity mass is 0.44 mₑ in the ab plane and over 1000 along c, with a harmonic mean of 0.65. The density-of-states mass is 3.40 mₑ, and so the complexity factor is 11.9, which is that mass over the conductivity mass's harmonic mean in all three directions, both unrounded, to the power 3/2. Among the calculated states within 0.1 eV of the edge, the next band of its spin lies at least 0.03 eV lower at the same wavevector.", "The remaining notes are on the crystal's structure and ground state.", "The crystal lies 9 meV per atom above another structure of this formula, one from the Materials Project in space group Cmcm."]}, "run_times": {"this_property": ["HSE06 single point with band energies, 24 runs (16 atoms, 75 k-points, spin-polarised): from 3.6 min (bands at 2 k-points) to 17 min (bands at 7 k-points) on 16 vCPUs, summing to 3.0 h."]}}